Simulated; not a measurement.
{"series": "Loss of Br from MoBrₙ as a radical, in the gas", "what_changes": "the number of ligands, n", "about": "These values are gathered from the members' own records, and the series may have further members that aren't given here. A pair of members is compared in the methods that have both. The methods disagree on it if two put it in opposite orders, each by more than any stated margin, and it's otherwise too close to tell if one is within that margin. Signs are counted likewise. A percentage is null where the mean size is within the margin. Agreement between methods doesn't show that they're right.", "quantities": [{"quantity": "the reaction's enthalpy at 298 K, in kJ/mol", "methods_and_checks": ["Single points, in Gaussian bases, on PBE0-D3(BJ) structures, with shared vibrational and spin–orbit terms. CCSD(T) is in a triple-zeta basis, with MP2's correction to quadruple zeta. A member may never have been made. The check that follows covers only the members that are marked as within it. On 30 measured transition metals' bond enthalpies (nearly all to F, Cl or methyl, and none of them to Zr or Hf), ωB97M-V is off by a mean of 18 kJ/mol (4.8%), and passes the marks that were set beforehand."], "members": [{"member": "MoBr5", "note": "It's within the check. ωB97M-V's reaction energy is 30 kJ/mol below CCSD(T)'s 137 (both electronic), so the main value is unsure.", "ωB97M-V": 92.2, "PBE0-D3(BJ)": 122.0, "r²SCAN-D4": 138.3, "ωB97M(2)": 132.4, "CCSD(T)": 121.8}, {"member": "MoBr4", "note": "It's within the check.", "ωB97M-V": 254.9, "PBE0-D3(BJ)": 278.6, "r²SCAN-D4": 301.0, "ωB97M(2)": 282.0, "CCSD(T)": 270.9}, {"member": "MoBr3", "note": "It's within the check.", "ωB97M-V": 307.6, "PBE0-D3(BJ)": 321.4, "r²SCAN-D4": 331.1, "ωB97M(2)": 325.4, "CCSD(T)": 319.7}, {"member": "MoBr2", "note": "It's within the check.", "ωB97M-V": 311.4, "PBE0-D3(BJ)": 318.0, "r²SCAN-D4": 325.0, "ωB97M(2)": 326.8, "CCSD(T)": 320.3}, {"member": "MoBr", "note": "It's within the check.", "ωB97M-V": 311.3, "PBE0-D3(BJ)": 310.8, "r²SCAN-D4": 311.3, "ωB97M(2)": 318.5, "CCSD(T)": 309.8}], "agreement": {"margin": 4.0, "all methods": {"on_each_member's_sign": {"agree": 5, "disagree": 0}, "on_each_pair's_order": {"agree": 7, "disagree": 0, "too_close_to_tell": 3}}, "PBE0-D3(BJ) against ωB97M-V": {"on_each_member's_sign": {"agree": 5, "disagree": 0}, "on_each_pair's_order": {"agree": 7, "disagree": 0, "too_close_to_tell": 3}, "mean_difference": 14.7, "mean_absolute_difference_as_percent_of_the_mean_size": 5.8, "mean_absolute_difference_in_changes_between_members_as_percent_of_their_mean_size": 15.7}, "r²SCAN-D4 against ωB97M-V": {"on_each_member's_sign": {"agree": 5, "disagree": 0}, "on_each_pair's_order": {"agree": 7, "disagree": 0, "too_close_to_tell": 3}, "mean_difference": 25.9, "mean_absolute_difference_as_percent_of_the_mean_size": 10.1, "mean_absolute_difference_in_changes_between_members_as_percent_of_their_mean_size": 25.2}, "ωB97M(2) against ωB97M-V": {"on_each_member's_sign": {"agree": 5, "disagree": 0}, "on_each_pair's_order": {"agree": 7, "disagree": 0, "too_close_to_tell": 3}, "mean_difference": 21.5, "mean_absolute_difference_as_percent_of_the_mean_size": 8.4, "mean_absolute_difference_in_changes_between_members_as_percent_of_their_mean_size": 15.7}, "CCSD(T) against ωB97M-V": {"on_each_member's_sign": {"agree": 5, "disagree": 0}, "on_each_pair's_order": {"agree": 7, "disagree": 0, "too_close_to_tell": 3}, "mean_difference": 13.0, "mean_absolute_difference_as_percent_of_the_mean_size": 5.3, "mean_absolute_difference_in_changes_between_members_as_percent_of_their_mean_size": 14.0}}}, {"quantity": "the length of the bond that breaks, in Å", "methods_and_checks": ["Relaxed in PBE0-D3(BJ), in the DFT code. On 33 measured gas-phase bond lengths, PBE0-D3(BJ) is off by a mean of 0.009 Å (0.5%), and passes the marks that were set beforehand."], "members": [{"member": "MoBr5", "PBE0-D3(BJ)": 2.433}, {"member": "MoBr4", "PBE0-D3(BJ)": 2.37}, {"member": "MoBr3", "PBE0-D3(BJ)": 2.381}, {"member": "MoBr2", "PBE0-D3(BJ)": 2.406}, {"member": "MoBr", "PBE0-D3(BJ)": 2.434}]}]}